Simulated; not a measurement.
{"formula": "LiZnPS4", "space_group": "I-4", "property": "dielectric response", "method": {"name": "r²SCAN perturbation theory, at 0 K", "program": "dft", "known_error": "In our tests against measurements, in r²SCAN, electronic permittivities of main-group and closed-shell compounds were typically 4% too high (65 crystals), and static ones under 20 were 4% off (85, mostly measured at room temperature)."}, "notes": ["The indices and the reflectance, at normal incidence, hold well below the gap and above the vibrations, and the polarisability is by Clausius and Mossotti's relation. A single permittivity is a mean over directions, and the single index and the reflectance follow from the mean electronic permittivity. The principal indices are listed lowest first, and the birefringence is their spread.", "Tensors have x along a and y in the plane of a and b, and a Born tensor is that of the atom at its site's listed position, with a row for each direction of the field.", "The listed frequencies are harmonic, at Γ and transverse, with each degenerate set given once. Stability away from Γ wasn't calculated.", "The static permittivity is for a cell that keeps its shape, so it leaves out any part from a piezoelectric strain.", "The remaining notes are on the crystal's structure and ground state.", "The gap in r²SCAN is typically 20 to 30% too narrow, by our tests."], "caution": "Some of these results are doubtful; see the notes after them.", "values": {"static_permittivity": 7.25, "electronic_permittivity": 4.53, "ionic_permittivity": 2.72, "refractive_index": 2.13, "principal_refractive_indices": [2.122, 2.122, 2.14], "birefringence": 0.018, "reflectance_below_the_gap": 0.13, "electronic_polarisability_Å3_per_formula_unit": 19.3, "static_permittivity_tensor": [[7.09, 0, 0], [0, 7.09, 0], [0, 0, 7.58]], "electronic_permittivity_tensor": [[4.5, 0, 0], [0, 4.5, 0], [0, 0, 4.58]], "born_charges_e": [{"site": "Li", "mean": 1.09, "tensor": [[1.12, 0.23, 0], [-0.23, 1.12, 0], [0, 0, 1.01]]}, {"site": "Zn", "mean": 2.08, "tensor": [[2.06, -0.52, 0], [0.52, 2.06, 0], [0, 0, 2.12]]}, {"site": "P", "mean": 2.9, "tensor": [[2.93, 0.82, 0], [-0.82, 2.93, 0], [0, 0, 2.82]]}, {"site": "S", "mean": -1.52, "tensor": [[-1.37, 0.01, -0.34], [0.27, -1.69, 0.57], [-0.42, 0.59, -1.49]]}], "infrared_active_frequencies_cm-1": [87, 127, 180, 244, 278, 312, 356, 384, 504, 548], "permittivity_that_each_adds": [0.59, 0.32, 0.23, 0.27, 0.18, 0.12, 0.02, 0.42, 0.2, 0.36], "other_optical_frequencies_cm-1": [181, 255, 420], "highest_polar_longitudinal_frequency_cm-1": 585}, "structure": {"cell": {"a": 5.772, "c": 8.973}, "sites": [["Li", "2a", 0, 0, 0], ["Zn", "2b", 0, 0, 0.5], ["P", "2c", 0, 0.5, 0.25], ["S", "8g", 0.2095, 0.2764, 0.3659]], "relaxed_in": "r²SCAN", "starting_structure": "a measured one from the Crystallography Open Database"}, "ground_state": {"method": "r²SCAN", "program": "dft", "energy_above_hull_meV_per_atom": 0, "magnetic_order": "none"}, "notes_on_the_results": {"notes": ["The k-mesh may be coarse for the vibrations. It wasn't refined further, since a small error in their forces would change the static permittivity by under 4%.", "Of the 2.72 that the ions add to the mean permittivity, 0.59 comes from the vibration at 87 cm⁻¹ (kinetic energy 78% S and 18% Zn), 0.42 from that at 384 cm⁻¹ (63% Li and 34% S) and 0.36 from that at 548 cm⁻¹ (63% P and 37% S). The polar vibrations' mean frequency, weighted by what each adds and taken over inverse squares, is 151 cm⁻¹.", "The lowest optical vibration's kinetic energy is 78% S and 18% Zn, and the highest one's 63% P and 37% S."]}, "run_times": {"this_property": ["r²SCAN DFPT Γ-point phonons, permittivity and Born charges with their ground state (7 atoms, 4×4×4 k-mesh, further k-points of its own for the field's response): 12 s on 16 vCPUs (AMD EPYC)."]}}